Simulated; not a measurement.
{"molecule": "YCp2(SiH3)", "what": "The cross section and rate for the ionisation of bis(cyclopentadienyl)(silyl)yttrium by electrons, with its polarisability, in the gas", "formula": "C10H13SiY", "ligands": {"Cp": "cyclopentadienyl", "SiH3": "silyl"}, "about": "Each species is calculated as one molecule in vacuum, in its lowest form found. Molecules are chosen to fill series, and some have never been made.", "series": ["The ions of MCp2(SiH3), in the gas", "The ions of YCp2X, in the gas", "The ions of YCp₃₋ₙ(SiH3)ₙ, in the gas"], "method": {"structure": "The lowest form found of the neutral, a singlet, from starts that the learned potential OrbMol-v2 proposed. It was relaxed in ωB97X-D3(BJ), in PySCF.", "cross_section": "The binary-encounter-Bethe (BEB) model of Kim and Rudd (Phys. Rev. A 50, 3954), a formula with no fitted constant, on the binding and kinetic energies of Hartree–Fock orbitals from PySCF 2.15.1. Those are in def2-TZVP. The level with the largest share (97%) of the orbital that ωB97X-D3(BJ)'s ion lacks is moved to ωB97M-V's vertical ionisation energy, as is any that lies above that, and the others keep Hartree–Fock's energies, which are often too deep. The rates depend strongly on those levels, so they're rougher than the peak. It's the total over all the ions that a collision gives, but leaves out excitation followed by autoionisation. Orbitals of like energies are listed together. Atoms beyond Ne have that basis uncontracted, and SBKJC core potentials, after Huo and Kim (Chem. Phys. Lett. 319, 576). Ionisation from those cores is left out.", "on_G₀W₀'s_levels": "The same sum, on ωB97X-D3(BJ)'s orbitals in that basis, with their binding energies from PySCF's G₀W₀ (density-fitted, by analytic continuation), and with no level moved. Each estimates a band of the photoelectron spectrum, without spin–orbit coupling, though beyond about 20 eV a real band often breaks up into satellites. Levels that DFT puts deeper than 40 eV only keep DFT's energies, and are marked so. A level's make-up is Löwdin's, in the free atoms' orbitals.", "dipole_and_polarisability": "ωB97M-V without its VV10 term, in PySCF, with all electrons in x2c-TZVPPall and diffuse functions. The polarisability is the electronic part alone, from the dipole in small static fields."}, "checks_against_measurements": ["On 1 measured peak cross section of a transition metal's compound, BEB on Hartree–Fock's levels is off by 0.30 Å² (2.0%), but that is too few to judge. BEB on G₀W₀'s levels is off by 9.7%.", "The rates, and the cross sections away from the peak, aren't checked.", "On 23 measured first photoelectron bands of transition metals' compounds (mostly closed shells), G₀W₀ is off by a mean of 0.25 eV (2.6%) and at most 0.7 eV, which passes the limit of 5% that was set beforehand. Their deeper levels aren't checked.", "On 16 measured polarisabilities (of hydrides, halides, three metallocenes and OsO4), ωB97M-V is off by a mean of 0.31 Å³ (3.6%), which passes the limit of 6% that was set beforehand, as do its trends. It had no case like this one, so this counts as unchecked."], "vertical_ionisation_energy_eV": {"ωB97M-V": 7.71, "PBE0-D3(BJ)": 7.5, "r²SCAN-D4": 7.44, "B2GP-PLYP-D3(BJ)": 7.55}, "Hartree–Fock_orbitals_[binding_eV,kinetic_eV,electrons]": [[8.0, 14.7, 2, "moved to the ionisation energy"], [9.1, 28.8, 4], [9.5, 28.2, 4], [11.5, 14.1, 4], [14.2, 27.4, 2], [14.7, 36.6, 8], [15.1, 25.2, 2], [15.3, 33.9, 8], [17.8, 8.9, 2], [19.5, 25.8, 4], [20.5, 35.5, 8], [26.5, 41.3, 8], [31.5, 41.0, 2], [32.1, 38.4, 2], [35.5, 35.0, 6], [60.4, 24.3, 2], [306.0, 435.9, 20]], "BEB_cross_section_Å²": {"8 eV": 0.106, "10 eV": 1.35, "12 eV": 3.52, "15 eV": 6.99, "20 eV": 13.4, "30 eV": 22.3, "50 eV": 29.2, "70 eV": 30.3, "100 eV": 29.0, "200 eV": 22.5, "500 eV": 13.0, "1000 eV": 7.83}, "its_peak": {"eV": 68, "Å²": 30.3}, "BEB_rate_coefficient_for_Maxwellian_electrons_m³_per_s": {"kT = 2 eV": {"value": 1.8e-15, "with_the_methods'_highest_and_lowest_ionisation_energies": [1.8e-15, 2e-15]}, "kT = 3 eV": {"value": 1.1e-14, "with_the_methods'_highest_and_lowest_ionisation_energies": [1.1e-14, 1.1e-14]}, "kT = 5 eV": {"value": 5.4e-14, "with_the_methods'_highest_and_lowest_ionisation_energies": [5.4e-14, 5.6e-14]}, "kT = 10 eV": {"value": 2.4e-13, "with_the_methods'_highest_and_lowest_ionisation_energies": [2.4e-13, 2.4e-13]}}, "on_G₀W₀'s_levels": {"G₀W₀_levels_[binding_eV,kinetic_eV,electrons,make-up]": [[7.8, 15.1, 2, "58% Si 3p"], [9.0, 30.5, 4, "89% C 2p"], [9.3, 30.0, 4, "86% C 2p"], [10.9, 14.2, 4, "57% H 1s, 38% Si 3p"], [13.0, 30.5, 2, "88% C 2p"], [13.3, 36.7, 8, "79% C 2p"], [13.7, 25.2, 2, "87% C 2p"], [13.9, 34.9, 8, "70% C 2p, 26% H 1s"], [16.0, 9.1, 2, "48% Si 3s, 43% H 1s"], [17.7, 26.2, 4, "57% C 2p, 30% H 1s"], [18.2, 36.3, 8, "48% C 2p, 25% C 2s"], [22.7, 42.0, 8, "54% C 2s, 29% C 2p"], [26.9, 40.1, 4, "60% C 2s, 21% C 2p"], [31.8, 35.1, 6, "93% Y 4p"], [53.6, 24.4, 2, "95% Y 4s", "DFT's"], [280.0, 435.4, 20, "99% C 1s", "DFT's"]], "BEB_cross_section_Å²": {"8 eV": 0.0891, "10 eV": 1.44, "12 eV": 3.81, "15 eV": 8.15, "20 eV": 15.6, "30 eV": 25.7, "50 eV": 33.0, "70 eV": 34.0, "100 eV": 32.3, "200 eV": 24.9, "500 eV": 14.3, "1000 eV": 8.6}, "its_peak": {"eV": 66, "Å²": 34.0}, "BEB_rate_coefficient_for_Maxwellian_electrons_m³_per_s": {"kT = 2 eV": 1.9e-15, "kT = 3 eV": 1.2e-14, "kT = 5 eV": 6.2e-14, "kT = 10 eV": 2.7e-13}, "agreement": "Its first level, at 7.75 eV, is within 1% of ωB97M-V's vertical ionisation energy. Its peak is 12% above that on Hartree–Fock's levels, and its rate at kT = 3 eV is 12% above theirs."}, "in_ωB97M-V": {"dipole_moment_D": 4.8, "mean_polarisability_Å³": 26.0}, "atoms_in_ωB97X-D3(BJ)_Å": "Y 0.000 0.000 0.000; C -1.419 -0.136 -2.184; C -0.158 0.395 -2.564; C -0.025 1.681 -1.978; C -1.203 1.944 -1.232; C -2.062 0.821 -1.360; H -1.824 -1.107 -2.470; H 0.571 -0.090 -3.217; H 0.823 2.356 -2.094; H -1.419 2.860 -0.679; H -3.052 0.712 -0.912; C 2.269 -0.335 1.226; C 2.290 0.988 0.711; C 1.307 1.741 1.405; C 0.681 0.882 2.344; C 1.275 -0.403 2.234; H 2.911 -1.159 0.909; H 2.959 1.368 -0.062; H 1.087 2.799 1.254; H -0.109 1.162 3.044; H 1.019 -1.284 2.824; Si -1.056 -2.575 0.682; H -1.792 -2.534 1.998; H -0.003 -3.621 0.938; H -2.027 -3.275 -0.228", "run_times": ["ωB97X-D3(BJ) relaxations of a neutral species, with its vibrations, and its single points in four functionals and with spin–orbit coupling, and its ions at that structure, its Hartree–Fock orbitals and its dipole in small fields, in PySCF (25 atoms): 2,002 s on 16 vCPUs (AMD EPYC).", "ωB97X-D3(BJ) single points of a neutral and its cation, with the neutral's Hartree–Fock orbitals and G0W0 levels, in PySCF (25 atoms): 578 s on 16 vCPUs (AMD EPYC)."]}